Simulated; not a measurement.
{"material": "amorphous Hf₀.₈P₀.₂O₂.₁ on monolayer WSe₂", "family": "amorphous insulators on monolayer channels", "design": {"channel": "WSe2", "host": "Hf", "guest": "P", "share": 0.2, "nitrogen": 0}, "what": "one cell of amorphous Hf₀.₈P₀.₂O₂.₁", "formula": "Hf24O63P6", "method": "Quenched from the melt with the learned potential PET-MAD, which also gave the vibrations, and relaxed with its cell in r²SCAN (our DFT code). The gap with vibrations is from one snapshot, so its difference from the gap at rest is noisy. A gap is at Γ. It passes over one filled level for every 20 anions, and up to as many empty ones that are spread over fewer than ten atoms. The optical permittivity is from r²SCAN in VASP.", "check_against_measurements": {"summary": "This method failed its check, against 20 barriers for holes by photoemission on MoS₂ and WS₂ of one or more layers. A change of insulator was 1.31 eV off (root mean square), where 0.5 was allowed and predicting no change gives 1.28. The values were 1.0 eV off, and the worst, one each of TiO₂ and ZnO, 2.5 eV. Three changes of channel on silica were 0.95 eV off, against 0.57. Six conduction edges by internal photoemission were from 0.4 eV too low to 1.4 eV too high. These figures are from before hydrogen was tethered to the anions in the melt. The channel's gap, which the barrier for electrons subtracts, is unchecked, as are the density, the permittivity and the bonds.", "properties": {}}, "caveats": ["By our own rule, a cell is partly crystallised if its cations' strongest Bragg peak is over half a perfect crystal's. Glassy ones have 0.15 to 0.4 of it, and some lie between.", "The hybrid's gaps of these glasses can miss those of real films by about 2 eV either way. Silica's is 9.9 eV against a measured 8.9 (Afanas'ev and Stesmans, 2000)."], "quench_ps": 13.8, "partly_crystallised": false, "density_g_cm3": 6.349, "optical_permittivity_zz": 3.11, "gap_ev": {"r2scan": 4.825, "hse06": 5.905, "dielectric_dependent_pbe0": 7.358, "dielectric_dependent_pbe0_with_vibrations": 7.253}, "cations": {"Hf": {"anions_around": 6.042, "median_bond_angstrom": 2.089}, "P": {"anions_around": 4.0, "median_bond_angstrom": 1.53}}, "largest_force_left_ev_angstrom": 0.038, "structure_from_learned_potential": {"lattice_angstrom": [[11.274, 0.0, 0.0], [0.0, 11.274, 0.0], [0.0, 0.0, 11.274]], "sites_fractional": [["Hf", 0.1111, 0.8806, 0.8763], ["O", 0.0858, 0.2389, 0.0407], ["P", 0.5914, 0.0137, 0.1505], ["Hf", 0.5806, 0.293, 0.6376], ["O", 0.2847, 0.1624, 0.2371], ["Hf", 0.2964, 0.8306, 0.4843], ["P", 0.7143, 0.3719, 0.4039], ["P", 0.9896, 0.0508, 0.3233], ["O", 0.1399, 0.9737, 0.7215], ["Hf", 0.0671, 0.4126, 0.1055], ["O", 0.1598, 0.6916, 0.8381], ["O", 0.3521, 0.7421, 0.034], ["Hf", 0.8476, 0.1309, 0.7863], ["O", 0.3729, 0.9836, 0.3976], ["O", 0.7667, 0.9779, 0.8192], ["O", 0.6839, 0.4263, 0.6744], ["O", 0.9008, 0.1154, 0.2458], ["Hf", 0.2459, 0.1165, 0.4046], ["O", 0.2435, 0.1943, 0.8536], ["O", 0.5409, 0.1096, 0.5803], ["Hf", 0.0961, 0.7893, 0.2127], ["O", 0.4829, 0.3321, 0.182], ["Hf", 0.9845, 0.6259, 0.8419], ["O", 0.0594, 0.5219, 0.9629], ["O", 0.644, 0.8984, 0.5887], ["O", 0.2544, 0.4024, 0.061], ["O", 0.274, 0.5195, 0.5177], ["O", 0.4604, 0.0291, 0.8247], ["Hf", 0.2917, 0.6052, 0.7114], ["P", 0.0177, 0.1643, 0.9535], ["O", 0.5415, 0.9149, 0.0722], ["Hf", 0.7935, 0.5366, 0.5991], ["O", 0.0991, 0.7865, 0.0349], ["Hf", 0.1885, 0.5534, 0.3551], ["O", 0.8278, 0.4154, 0.4654], ["O", 0.1371, 0.4025, 0.27], ["P", 0.5278, 0.2573, 0.0793], ["Hf", 0.3083, 0.3315, 0.2341], ["O", 0.4658, 0.7298, 0.4652], ["Hf", 0.0197, 0.9363, 0.585], ["O", 0.6574, 0.2771, 0.0521], ["O", 0.5954, 0.838, 0.8145], ["O", 0.2273, 0.7352, 0.6091], ["O", 0.4234, 0.3, 0.7324], ["O", 0.3602, 0.5075, 0.3069], ["O", 0.9793, 0.7739, 0.5241], ["O", 0.9318, 0.9834, 0.4245], ["O", 0.733, 0.3239, 0.2801], ["O", 0.7136, 0.0556, 0.1192], ["O", 0.2276, 0.4276, 0.7265], ["Hf", 0.3176, 0.3527, 0.8806], ["Hf", 0.4609, 0.5412, 0.4521], ["O", 0.073, 0.1451, 0.3742], ["O", 0.8311, 0.6811, 0.9081], ["P", 0.9392, 0.6891, 0.4256], ["O", 0.1434, 0.6061, 0.1728], ["O", 0.9032, 0.3683, 0.1205], ["O", 0.422, 0.9046, 0.6068], ["O", 0.8134, 0.6522, 0.4529], ["O", 0.7043, 0.6834, 0.673], ["O", 0.9492, 0.7449, 0.2997], ["O", 0.6284, 0.4825, 0.4054], ["Hf", 0.3036, 0.3371, 0.5903], ["O", 0.0642, 0.9632, 0.2447], ["O", 0.6642, 0.2695, 0.4772], ["O", 0.4018, 0.741, 0.7857], ["O", 0.2152, 0.7423, 0.3416], ["O", 0.1668, 0.9572, 0.4868], ["O", 0.505, 0.1238, 0.1193], ["O", 0.052, 0.0319, 0.9545], ["O", 0.0098, 0.2115, 0.8254], ["O", 0.4573, 0.2794, 0.9677], ["Hf", 0.2944, 0.0681, 0.7537], ["Hf", 0.8044, 0.2274, 0.1457], ["O", 0.9621, 0.8154, 0.7712], ["O", 0.8801, 0.1615, 0.9815], ["O", 0.2778, 0.9321, 0.8952], ["Hf", 0.2292, 0.6242, 0.0041], ["O", 0.0248, 0.5827, 0.4271], ["Hf", 0.4353, 0.8538, 0.9258], ["Hf", 0.5358, 0.9791, 0.4642], ["O", 0.5847, 0.9894, 0.2855], ["Hf", 0.6036, 0.0137, 0.7281], ["O", 0.6837, 0.1814, 0.7472], ["O", 0.3316, 0.5365, 0.887], ["O", 0.4595, 0.5835, 0.6371], ["O", 0.9131, 0.0615, 0.6474], ["Hf", 0.7751, 0.7953, 0.7939], ["O", 0.4631, 0.3754, 0.5243], ["O", 0.2766, 0.2945, 0.4157], ["O", 0.2736, 0.1556, 0.5937], ["Hf", 0.5256, 0.7515, 0.6522], ["O", 0.9332, 0.5438, 0.7015]]}, "structure_after_r2scan": {"lattice_angstrom": [[11.665, 0.121, -0.126], [0.121, 11.157, -0.128], [-0.126, -0.128, 11.012]], "sites_fractional": [["Hf", 0.1115, 0.8785, 0.8719], ["O", 0.0819, 0.2434, 0.0339], ["P", 0.5976, 0.0136, 0.156], ["Hf", 0.5815, 0.2986, 0.6426], ["O", 0.2861, 0.1587, 0.2226], ["Hf", 0.2987, 0.8326, 0.4815], ["P", 0.7123, 0.3679, 0.409], ["P", 0.9986, 0.0597, 0.3094], ["O", 0.137, 0.9715, 0.7156], ["Hf", 0.0636, 0.4158, 0.1066], ["O", 0.1599, 0.6871, 0.8324], ["O", 0.3413, 0.7451, 0.0399], ["Hf", 0.8408, 0.1285, 0.7824], ["O", 0.3742, 0.9804, 0.3924], ["O", 0.762, 0.9792, 0.8229], ["O", 0.6856, 0.4289, 0.6798], ["O", 0.9117, 0.1248, 0.2301], ["Hf", 0.2488, 0.1143, 0.3931], ["O", 0.2472, 0.1924, 0.8422], ["O", 0.5346, 0.1128, 0.5877], ["Hf", 0.0919, 0.7863, 0.2112], ["O", 0.4849, 0.3328, 0.1918], ["Hf", 0.982, 0.6311, 0.845], ["O", 0.0604, 0.5223, 0.9615], ["O", 0.631, 0.8985, 0.596], ["O", 0.2498, 0.4034, 0.0579], ["O", 0.2805, 0.5178, 0.5205], ["O", 0.4556, 0.0281, 0.8352], ["Hf", 0.2939, 0.6046, 0.7108], ["P", 0.0145, 0.1645, 0.9473], ["O", 0.5468, 0.9112, 0.0793], ["Hf", 0.7887, 0.5383, 0.6013], ["O", 0.0941, 0.7817, 0.0303], ["Hf", 0.192, 0.5533, 0.358], ["O", 0.8245, 0.4083, 0.4703], ["O", 0.1439, 0.4005, 0.2703], ["P", 0.5286, 0.2579, 0.0846], ["Hf", 0.3101, 0.3294, 0.2266], ["O", 0.4628, 0.7307, 0.4668], ["Hf", 0.0228, 0.9449, 0.5717], ["O", 0.6517, 0.2783, 0.0514], ["O", 0.5941, 0.8383, 0.825], ["O", 0.2353, 0.7382, 0.6071], ["O", 0.4293, 0.3081, 0.7352], ["O", 0.3571, 0.5088, 0.3051], ["O", 0.9821, 0.7781, 0.5273], ["O", 0.9416, 0.9947, 0.411], ["O", 0.7292, 0.3214, 0.2805], ["O", 0.7151, 0.0545, 0.125], ["O", 0.2309, 0.4249, 0.7231], ["Hf", 0.3167, 0.3502, 0.8802], ["Hf", 0.4613, 0.538, 0.4519], ["O", 0.0805, 0.1528, 0.364], ["O", 0.8307, 0.6776, 0.9146], ["P", 0.9448, 0.6872, 0.4273], ["O", 0.1384, 0.6028, 0.1734], ["O", 0.9043, 0.3729, 0.123], ["O", 0.4144, 0.91, 0.6151], ["O", 0.8245, 0.6505, 0.4535], ["O", 0.6997, 0.6862, 0.6741], ["O", 0.9519, 0.7442, 0.2997], ["O", 0.6303, 0.4828, 0.4144], ["Hf", 0.3118, 0.332, 0.5887], ["O", 0.0685, 0.9661, 0.2318], ["O", 0.6642, 0.2654, 0.4805], ["O", 0.4041, 0.74, 0.7926], ["O", 0.2134, 0.7418, 0.3395], ["O", 0.1695, 0.9593, 0.4759], ["O", 0.512, 0.1235, 0.1238], ["O", 0.0511, 0.0321, 0.9529], ["O", 0.003, 0.2068, 0.8163], ["O", 0.4513, 0.2768, 0.975], ["Hf", 0.2952, 0.0552, 0.7478], ["Hf", 0.8042, 0.2345, 0.14], ["O", 0.9566, 0.8136, 0.7872], ["O", 0.881, 0.1635, 0.9767], ["O", 0.275, 0.9284, 0.8924], ["Hf", 0.2273, 0.6214, 0.0038], ["O", 0.0323, 0.5825, 0.4294], ["Hf", 0.4294, 0.8536, 0.9356], ["Hf", 0.5306, 0.98, 0.4682], ["O", 0.5902, 0.993, 0.294], ["Hf", 0.5965, 0.0165, 0.7412], ["O", 0.6799, 0.1824, 0.7523], ["O", 0.3328, 0.5364, 0.8886], ["O", 0.4609, 0.5825, 0.6393], ["O", 0.9041, 0.0527, 0.6425], ["Hf", 0.7701, 0.7947, 0.8041], ["O", 0.4654, 0.3712, 0.5195], ["O", 0.2858, 0.2906, 0.409], ["O", 0.2789, 0.1514, 0.5881], ["Hf", 0.5219, 0.7518, 0.659], ["O", 0.927, 0.5461, 0.7017]]}, "run_times": ["r²SCAN and HSE06 on the channel in our DFT code, 2 runs (3 to 12 atoms): 24 to 45 s each on 16 vCPUs (AMD EPYC, Intel Xeon).", "melt, quench and vibrations of the glass with PET-MAD, 6 runs (93 atoms): 1,009 to 1,897 s each on 4 vCPUs (AMD EPYC, Intel Xeon).", "r²SCAN relaxation of the glass in our DFT code, 6 runs (93 atoms): 113 to 845 s each on 16 vCPUs (AMD EPYC).", "levels of the glass in our DFT code, once with HSE06 and twice with dielectric-dependent PBE0, 6 runs (93 atoms): 370 to 1,429 s each on 16 vCPUs (AMD EPYC, Intel Xeon).", "melt and quench of the film with PET-MAD, 16 runs (136 atoms): 2,160 to 2,617 s each on 4 vCPUs (AMD EPYC).", "relaxation of the sheet on the film with PET-MAD and D3, 16 runs (172 atoms): 290 to 881 s each on 4 vCPUs (AMD EPYC, Intel Xeon).", "r²SCAN+rVV10 relaxation of the stack in our DFT code, 16 runs (172 atoms): 101 to 336 s each on 16 vCPUs (AMD EPYC, Intel Xeon)."]}